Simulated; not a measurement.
{"material": "amorphous Sn₅Se₉₅", "nominal_atomic_percent": {"Se": 95.0, "Sn": 5.0}, "how_its_cells_were_made": "A learned potential (a NEP) cooled 6 melts of about 100 atoms (starting temperature 1200 K) at 0.7 K/ps, under 0.3 GPa, and another, PET-MAD, annealed them. VASP, in r²SCAN+rVV10 without spin, then relaxed each glass's atoms and volume at 0 K. The melts were cooled under a load, which was chosen to bring six trial glasses near their measured densities. So fast a quench leaves more disorder than a real glass has, and the composition may really crystallise or unmix.", "cell": "Number 5 of 6. One cell's values scatter about the glass's.", "atoms_in_the_cell": {"Se": 95, "Sn": 5}, "structure": {"method": "A learned potential's quench, last relaxed in r²SCAN+rVV10 by our DFT code.", "cubic_cell_side_angstrom": 14.69, "positions_angstrom": {"Se": [[8.82, 4.89, 11.46], [10.96, 0.95, 0.42], [6.66, 5.79, 11.27], [9.46, 12.58, 6.86], [13.9, 2.41, 9.93], [14.48, 10.07, 14.23], [5.71, 0.38, 10.83], [0.9, 14.6, 11.12], [3.01, 7.94, 2.74], [11.38, 13.17, 9.92], [3.6, 5.05, 13.48], [5.74, 4.63, 14.36], [14.09, 10.12, 9.0], [8.24, 9.91, 9.63], [14.18, 11.52, 3.19], [7.07, 7.92, 0.72], [14.08, 5.54, 6.06], [13.11, 14.31, 6.3], [12.64, 6.98, 0.3], [7.83, 0.58, 13.79], [4.69, 1.66, 2.66], [9.94, 6.23, 13.03], [12.91, 0.36, 1.64], [14.22, 4.9, 12.52], [0.17, 3.36, 6.25], [11.13, 5.01, 3.22], [6.7, 12.59, 3.39], [11.77, 2.73, 8.98], [6.82, 2.65, 2.45], [12.93, 6.09, 10.92], [7.64, 12.17, 9.73], [8.16, 1.31, 3.82], [13.47, 10.89, 12.25], [8.9, 9.59, 13.08], [7.89, 0.91, 11.42], [9.61, 11.78, 12.96], [10.79, 12.4, 0.26], [5.31, 9.58, 7.35], [4.13, 14.59, 6.19], [3.29, 0.18, 13.68], [2.14, 13.15, 12.45], [5.03, 7.68, 5.84], [6.07, 13.71, 7.08], [9.23, 7.68, 1.75], [4.39, 2.31, 10.7], [3.78, 7.83, 10.84], [0.56, 13.48, 3.88], [3.54, 2.69, 4.47], [10.96, 3.27, 14.56], [11.75, 5.46, 6.73], [10.83, 11.87, 5.08], [5.42, 12.15, 8.82], [9.11, 10.35, 4.41], [8.24, 14.1, 2.44], [5.29, 9.98, 13.48], [13.12, 5.57, 2.09], [13.42, 2.71, 12.21], [12.74, 9.28, 0.89], [11.18, 9.05, 7.5], [2.49, 8.35, 0.5], [3.4, 10.5, 0.11], [12.2, 1.28, 4.86], [14.49, 14.4, 14.65], [3.89, 10.85, 4.23], [8.14, 5.9, 5.43], [11.21, 7.51, 5.74], [3.07, 4.76, 3.42], [2.26, 14.0, 2.35], [3.4, 10.66, 6.49], [6.87, 7.65, 4.41], [0.83, 7.98, 3.67], [11.41, 14.62, 11.81], [6.48, 4.26, 5.5], [6.7, 6.69, 9.09], [1.4, 4.37, 1.82], [2.34, 3.41, 14.56], [1.01, 12.96, 7.9], [9.65, 4.36, 1.45], [2.11, 14.65, 9.08], [4.61, 2.64, 8.38], [4.8, 13.65, 0.27], [14.2, 2.34, 4.23], [9.69, 9.92, 2.12], [6.82, 13.16, 13.81], [4.55, 9.98, 11.24], [8.8, 9.39, 7.41], [1.53, 8.03, 11.61], [10.68, 8.24, 12.1], [5.89, 6.08, 1.55], [1.46, 11.14, 9.38], [14.58, 8.24, 7.68], [0.26, 9.94, 4.79], [9.29, 0.28, 6.82], [2.89, 5.92, 7.29], [1.85, 4.69, 9.05]], "Sn": [[11.47, 0.33, 8.15], [4.3, 13.4, 3.87], [0.41, 6.71, 9.7], [5.29, 5.04, 7.69], [12.74, 13.05, 13.38]]}}, "density": {"method": "The volume that VASP's r²SCAN+rVV10 gave after the learned potential's quench.", "known_error": "It was about 4% under the measured density in 32 chalcogenide glasses and films.", "g_per_cm3": 4.24}, "thermal_conductivity": {"method": "Calculated by the harmonic theory of Allen and Feldman, in r²SCAN+rVV10 without spin, by our plane-wave PAW DFT code. That relaxed the cell's atoms again at its volume, to 0.003 eV/Å, and found its force constants by perturbation theory, at 300 eV and Γ. They were interpolated to 4×4×4 wavevectors, with the long-ranged forces of the Born charges. A mode's diffusivity sums its couplings to the others by the heat flux, and we gave that sum's delta function a Gaussian's standard deviation of 0.33 meV, which is four spacings of the lower half of the modes. The modes have Bose–Einstein statistics, and the structure is frozen at every temperature. Anharmonicity, the long free paths of sound waves, any electrons' heat and a film's interfaces are left out.", "known_error": "It usually reads low, and it failed its check on changes. For about 35 chalcogenide glasses and films at room temperature, it gave a median of about 0.75 of the measured value, and 0.6 to 1.15 for eight in ten. Most bulk selenides read about 0.7, as did Ge₂Sb₂Te₅, the best-measured film, while one laboratory's films and two Te-rich glasses mostly read high. It followed the changes among bulk Ge–Ga–Se glasses, but among like tellurides it did worse than assuming none. Other temperatures are unchecked, and many such glasses soften or crystallise below 600 K.", "at_300_k_w_per_m_k": 0.128, "along_x_y_and_z_at_300_k_w_per_m_k": [0.119, 0.148, 0.116], "by_temperature_w_per_m_k": {"100 K": 0.119, "150 K": 0.124, "200 K": 0.126, "250 K": 0.127, "300 K": 0.128, "400 K": 0.129, "500 K": 0.129, "600 K": 0.129}}, "dielectric_response": {"method": "Perturbation theory in r²SCAN+rVV10 by our DFT code, on one shifted k-point, with the ions' part from the harmonic modes at Γ. One soft mode can dominate that part in a cell.", "known_error": "These weren't checked against measurements, and defect levels in a quenched cell's gap can inflate them. In 99 chalcogenide cells the electronic constant was a median 6% above that of a method in VASP, and the static one 9%.", "electronic_dielectric_constant": 7.28, "static_dielectric_constant": 9.08, "mean_born_charges_e": {"Se": -0.16, "Sn": 2.96}}, "run_times": ["r²SCAN+rVV10 relaxation, perturbation theory with a field and Allen–Feldman sums in our DFT code (100 atoms): 1,211 s on 16 vCPUs (AMD EPYC)."]}